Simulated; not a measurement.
{"formula": "VO2F", "space_group": "P3_1", "property": "Bader charges", "method": {"name": "r²SCAN, with Bader's analysis of the density", "program": "our DFT code", "known_error": "In our tests on over 100 crystals, our DFT code's and VASP's mean charges of an element differed by 0.01 e in the median, and by about 0.3 e at most, in perchlorates, where our DFT code's match a calculation with all the electrons."}, "notes": ["Sites are numbered by element in the order of the structure's list, and are given only where an element's atoms differ by 0.05 e or more.", "A Bader charge is not an oxidation state: in a salt it's usually smaller, and in an alloy it also counts how the atoms share the space.", "Our own script averages the atoms' charges, and gives any maximum of the density on a bond between two like atoms of a non-metal or metalloid to those atoms.", "The remaining notes are on the crystal's structure and ground state.", "In our tests on thirteen oxides of pentavalent V, the gap in r²SCAN was from 13% narrower than the measured one to 30% wider, and more often wider."], "values": {"mean_charges_e": {"V": 2.39, "O": -0.86, "F": -0.68}, "charges_of_unlike_sites_e": {"V1": 2.43, "V2": 2.35, "O1": -0.86, "O2": -0.83, "O3": -0.9, "O4": -0.85}, "mean_basin_volumes_Å3": {"V": 6.4, "O": 14.3, "F": 13.3}}, "structure": {"cell": {"a": 5.155, "c": 12.752}, "sites": [["V", "3a", 0.0075, 0.3829, 0], ["V", "3a", 0.0279, 0.2927, 0.5003], ["O", "3a", 0.0132, 0.7699, 0.2556], ["O", "3a", 0.0939, 0.0879, 0.0899], ["O", "3a", 0.2334, 0.654, 0.0848], ["O", "3a", 0.4457, 0.3372, 0.2544], ["F", "3a", 0.0939, 0.6848, 0.585], ["F", "3a", 0.5584, 0.3276, 0.7543]], "relaxed_in": "r²SCAN", "starting_structure": "a calculated one from the Materials Project"}, "ground_state": {"method": "r²SCAN", "program": "our DFT code", "energy_above_hull_meV_per_atom": 16, "magnetic_order": "none"}, "notes_on_the_results": {"notes": ["The remaining notes are on the crystal's structure and ground state.", "Another structure of this formula, one from the Materials Project in space group Cc, lies 12 meV per atom below the crystal."]}, "run_times": {"this_property": ["Our DFT code, r²SCAN single point with Bader charges (24 atoms, 147 k-points): 22 s on 16 vCPUs (Intel Xeon)."]}}